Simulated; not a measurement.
{"formula": "VRuAs", "space_group": "F-43m", "property": "point defect", "of": {"defect": "O on As's site"}, "method": {"name": "r²SCAN supercell at one k-point, searched from several starting structures in PBEsol, corrected for its size, and set against HSE06's band edges", "program": "VASP 6.6.1, with our DFT code for the band edges and the permittivity, and pydefect 0.10.1 for the correction"}, "notes": ["Charges from +1 to −1 were calculated, in a supercell of 48 atoms whose images lie 10.0 Å apart. There, at one mean-value k-point, away from Γ, VASP relaxed twelve defect structures with PBEsol, and then, with r²SCAN, the best at each charge that the defect held. A relaxation stops, often at its first step in the second functional, once it is predicted to gain under 4 meV more in the first or 8 meV in the second, and that gain is counted. One that runs out of steps may have up to 50 meV left. The size correction (after Kumagai and Oba) uses a static permittivity of 45.", "O₂ is taken as no richer than at 1000 K and 1 bar, and all else is at 0 K."], "caution": "Some of these results are doubtful; see the notes after them.", "structure": {"cell": {"a": 5.75}, "sites": [["V", "4a", 0, 0, 0], ["Ru", "4c", 0.25, 0.25, 0.25], ["As", "4b", 0.5, 0.5, 0.5]], "relaxed_in": "r²SCAN", "starting_structure": "a calculated one from the Open Quantum Materials Database"}, "values": {"host_band_gap_eV": 1.16, "stable_charges": [1, 0, -1], "transition_levels": [{"charges": "+1/0", "above_valence_band_eV": 0.32, "below_conduction_band_eV": 0.84}, {"charges": "0/-1", "above_valence_band_eV": 0.52, "below_conduction_band_eV": 0.64}], "formation_energy_with_fermi_level_at_valence_band_top_eV": {"+1": 5.02, "0": 5.34, "-1": 5.86}, "formation_energy_with_fermi_level_in_mid_gap_eV": 5.28, "growth_for_these_energies": {"favours_the_defect": "most", "chemical_potentials_from_elements_at_0_K_eV": {"O": -3.98, "As": -0.66}, "in_equilibrium_with": ["solid VAs from the Materials Project", "solid V₂Ru₅As (structure by analogy)", "solid V₂O₃ from the Materials Project"]}, "unpaired_electrons": {"+1": 0, "0": 1, "-1": 0}, "capture_of_a_carrier": {"charge_before": 0, "captures": "electron", "zero_phonon_line_eV": 0.64, "relaxation_energy_eV": 0.05, "mean_phonon_energy_meV": null, "huang_rhys_factor": null, "classical_barrier_to_nonradiative_capture_eV": null, "emission_peak_if_radiative_eV": 0.59, "emission_width_at_300_K_eV": 0.12}}, "ground_state": {"method": "r²SCAN", "program": "our DFT code", "energy_above_hull_meV_per_atom": 0, "magnetic_order": "none"}, "notes_on_the_results": {"notes": ["Aligned by the mean electrostatic potential, HSE06's valence-band top lies 0.29 eV below r²SCAN's, and its conduction-band bottom 0.45 eV above r²SCAN's, whose gap is 0.43 eV with the supercell's settings. Unless it is said below, a deep level stays put while those edges move, so its depth changes by that edge's shift.", "At a charge of +1, it has 4 Ru at 2.37 Å and 6 V at 2.88 Å, where As had 4 Ru at 2.49 Å and 6 V at 2.87 Å. At a charge of 0, with one unpaired electron and 60% of the atoms' spin on five V, it has 3 V at 1.83 to 2.98 Å and 2 Ru at 2.13 Å, where As had 4 Ru at 2.49 Å and 6 V at 2.87 Å (of which 3 V are now 3.26 to 4.02 Å away and 2 Ru are now 3.08 to 3.34 Å away), and lies 1.1 Å off the site. At a charge of −1, it has 3 V at 1.82 to 2.97 Å and 2 Ru at 2.13 Å, where As had 4 Ru at 2.49 Å and 6 V at 2.87 Å (of which 3 V are now 3.26 to 4.06 Å away and 2 Ru are now 3.11 to 3.36 Å away), and lies 1.2 Å off the site.", "At a charge of 0 the defect can capture an electron from the conduction-band bottom, which frees 0.64 eV. The atoms then move, by 0.7 amu^½ Å in mass-weighted distance, and give 0.05 eV to phonons, so the emission peaks at 0.59 eV. Of that relaxation, 0.03 eV is the correction for the cell's size, mostly for the ions' polarisation beyond it. The motion and its forces are only those within the cell. They relax too little within the cell for the phonons' energy to be told from noise, but by a classical estimate the band is 0.12 eV wide at half its height at 300 K. As it came, that energy is 27 meV, for a Huang–Rhys factor of 1.8, which is only for information. The two states' parabolas cross 1.8 eV up, which is the classical barrier to capture without light. Any error in HSE06's gap passes into these energies. With so little relaxation the barrier can't be told from noise either. In our tests in GaN, this method's emission peaks were 0.15 to 0.9 eV too low.", "The charge 0 is stable by only 0.10 eV, which is within this method's error, so it may not be stable at all. Only the nearest neighbours are listed, so longer bonds may be left out.", "The remaining notes are on the crystal's structure and ground state.", "Learned potentials relaxed some other structures of this formula and put them higher, and DFT didn't calculate them, so one may still be lower.", "In r²SCAN, a gap as narrow as this crystal's is often half the real one, or less."], "on_the_method": {"known_error": "Twenty donors' levels were 0.15 eV from measured ones on average, but the seven deeper than 0.1 eV were 0.4 off and the worst 1.4; formation energies were 0.5 eV off for Schottky and Frenkel pairs, nearly all in halides, and a like calculation of neutral oxygen vacancies was 0.8 eV off."}}, "run_times": {"this_property": ["Our DFT code, r²SCAN single point (3 atoms, 6×6×6 k-mesh): 5 s on 4 vCPUs (AMD EPYC).", "Our DFT code, HSE06 single point with band energies (3 atoms, 7×7×7 k-mesh, bands at 7 k-points): 45 s on 16 vCPUs (AMD EPYC).", "Our DFT code, r²SCAN single point with band energies (3 atoms, 7×7×7 k-mesh, bands at 4 k-points): 5 s on 4 vCPUs (AMD EPYC).", "Our DFT code, r²SCAN DFPT Γ-point phonons, permittivity and Born charges with their ground state (3 atoms, 8×8×8 k-mesh, further k-points of its own for the field's response): 19 s on 4 vCPUs (AMD EPYC).", "pydefect, finite-size charge corrections, 13 runs: 2 s each on 4 vCPUs (AMD EPYC), summing to 26 s.", "Its runs, timed or not, include those on the perfect crystal, and any on an element, but not those behind its hull of competing phases."]}}